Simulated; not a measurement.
{"formula": "SrCaAgSb", "space_group": "F-43m", "property": "Pockels effect", "method": {"name": "r²SCAN perturbation theory for χ⁽²⁾, the Raman tensors and the Born charges, and r²SCAN+rVV10 finite displacements for the vibrations at Γ, in a clamped cell at 0 K and at low optical frequency", "program": "The DFT code, with our own scripts for combining those by Veithen, Gonze and Ghosez's formula", "known_error": "The error of these figures isn't known, since our tests against measurement counted no such run."}, "notes": ["A direction in square brackets is a lattice vector's.", "The values leave out spin–orbit coupling."], "caution": "Some of these results are doubtful; see the notes after them.", "structure": {"cell": {"a": 7.694}, "sites": [["Sr", "4a", 0, 0, 0], ["Ca", "4b", 0.5, 0.5, 0.5], ["Ag", "4c", 0.25, 0.25, 0.25], ["Sb", "4d", 0.75, 0.75, 0.75]], "relaxed_in": "r²SCAN+rVV10", "starting_structure": "a calculated one from the Alexandria database"}, "values": {"largest_r_pm_per_V": null, "largest_n3r_pm_per_V": null, "largest_n3r_over_the_permittivity_along_the_field_pm_per_V": null}, "ground_state": {"method": "r²SCAN+rVV10", "program": "dft", "energy_above_hull_meV_per_atom": 113, "magnetic_order": "none"}, "notes_on_the_results": {"notes": ["This run failed a check, so its figures are only in these notes, as calculated, and aren't given as values. In r²SCAN+rVV10 the gap is only 0.14 eV, under our limit of 0.3 eV, below which a response of third order may be far off. In r²SCAN+rVV10 the least direct gap is only 0.29 eV, under our limit of 0.7 eV, below which a response of third order depends strongly on the gap, and may not be converged. In r²SCAN+rVV10 the least direct gap is only 0.29 eV, under our limit of 0.3 eV, below which the response to a field may not be converged.", "The electrons' response keeps r²SCAN's own gap, which is about 0.2 eV on its k-mesh, though a mesh can miss the band edges. The cell is clamped, as above its acoustic resonances, so the part that a piezoelectric strain adds is left out.", "r in pm/V, with its electrons' and its ions' parts in brackets, and x, y and z along a, b and c: r₄₁ = +1.33 (+1.39, −0.06), and symmetry gives the rest.", "The largest coefficient for any polarisation of the light and direction of the field is 1.53 pm/V, for light polarised along [111] and a field along [111]. The clamped permittivity along that field is 64.6.", "Of that coefficient, taken as positive, the electrons give +1.60 pm/V and the ions −0.07. The ions' largest parts come from the vibrations at 124 cm⁻¹ (+1.28 pm/V, with its kinetic energy 53% on Sr and 37% on Sb), 152 cm⁻¹ (−0.86 pm/V, with 80% on Ca and 18% on Sr) and 65 cm⁻¹ (−0.49 pm/V, with 67% on Ag and 27% on Sb).", "The electrons' refractive index n at low frequency is 6.800. A field E changes the refractive index n by −n³rE/2.", "The product n³r reaches 482 pm/V, for about the same light and field as r.", "The ratio of n³r to the clamped permittivity along the field reaches 7.45 pm/V, for about the same light and field as r.", "The remaining notes are on the crystal's structure and ground state.", "In r²SCAN+rVV10, a gap as narrow as this crystal's is often half the real one, or less."]}, "run_times": {"this_property": ["r²SCAN DFPT Raman tensors and χ⁽²⁾ with their ground state (4 atoms, 5×5×5 k-mesh, 8×8×8 k-mesh for the density and further k-points of its own for the field's response): 9.3 min on 16 vCPUs (Intel Xeon).", "r²SCAN+rVV10 finite-difference Γ-point phonons with their ground state (4 atoms, 7×7×7 k-mesh): 25 s on 16 vCPUs (Intel Xeon).", "r²SCAN DFPT permittivity and Born charges with their ground state (4 atoms, 7×7×7 k-mesh, 11×11×11 k-mesh for the density and further k-points of its own for the field's response): 4.4 min on 4 vCPUs (Intel Xeon).", "Together these used 2.9 vCPU-hours."]}}